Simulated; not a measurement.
{"formula": "Ba2ZnGa", "space_group": "R3m", "property": "optical response and colour of a metal", "method": {"name": "r²SCAN+rVV10", "program": "dft", "known_error": "In our tests on 21 metals, its reflectance near 633 nm missed the measured one by 4 percentage points in the median, but by 19 to 28 in copper, TiN and AuAl₂, and in an earlier test by 38 in VN."}, "notes": ["The spectrum is that of independent particles, without local fields or spin–orbit coupling. The free electrons' damping isn't calculated, but taken as 0.1 eV. The transitions between bands are smeared by 0.1 eV, and their lifetimes, which would smooth peaks and dips, are left out.", "Local fields would change ε most for light polarised perpendicular to its layers."], "caution": "Some of these results are doubtful; see the notes after them.", "values": {"unscreened_plasma_energy_of_free_electrons_eV": null, "reflectance_percent": null, "colour_CIELAB": null}, "structure": {"cell": {"a": 4.544, "c": 25.973}, "sites": [["Ba", "3a", 0, 0, 0], ["Ba", "3a", 0, 0, 0.1712], ["Zn", "3a", 0, 0, 0.4192], ["Ga", "3a", 0, 0, 0.7528]], "relaxed_in": "r²SCAN+rVV10", "starting_structure": "a calculated one from the Alexandria database"}, "ground_state": {"method": "r²SCAN+rVV10", "program": "dft", "energy_above_hull_meV_per_atom": 21, "magnetic_order": "ferromagnetic", "kind_of_order_is_decided_in_this_method": false}, "notes_on_the_results": {"notes": ["The DFT code's run for the spectrum lost most of the crystal's weak moments, so these figures aren't those of its magnetic state. They aren't given as values.", "The free electrons' plasma energy is 2.20 eV (2.5 across c and 1.5 along c). The plasmon is given for light polarised across c, where the crystal conducts best. That polarisation's ε₁ first rises through zero at 0.29 eV, but with an ε₂ of 56 that is too damped to count as a plasmon. The lowest zero that is sharp, or has little loss, is the plasmon at 8.53 eV.", "The transitions between bands give a mean ε₂ of 57 at 0.5 eV, 24 at 1 eV, 9.5 at 2 eV, 5.1 at 3 eV and 3.7 at 5 eV. Up to 8 eV, it has local peaks of 57 at 0.5 eV and 7.0 at 3.8 eV. For light polarised across c, their ε₂ is already over 1 at 0.3 eV, the lowest energy that is looked at, so no onset is given. A clear window, in which it stays under 1 just above the plasmon, is looked for only where the plasmon lies under 5 eV.", "At 633 nm (1.96 eV) the mean ε is −6.5 + 10i, so that −ε₁/ε₂ is 0.63, and a flat surface reflects 55%, as a mean over polarisations. By axis, ε is −9.4 + 13i across c and −0.85 + 5.0i along c. By axis it reflects 65% across c and 35% along c, a contrast of 29 points by the unrounded values.", "It reflects 42% at 450 nm, 49% at 550 nm and 56% at 650 nm. In daylight that is a lightness L* of 76, with a* = 0 (red is positive and green negative) and b* = 9 (yellow is positive and blue negative), for a chroma of 9.", "An opaque piece absorbs 47% of sunlight (AM1.5G), and a free film 10 nm thick, with its ε averaged over directions, would pass 49% of daylight.", "A sphere of it in water, far smaller than the wavelength, has a cross-section for absorption, in μm² for each μm³, of 34 from 400 to 700 nm and 7.7 from 700 to 1350 nm, as means over photon energy. Between 0.5 and 5 eV its most prominent peak is at 2.84 eV, where it is 53 and ε is −2.2 + 4.1i for the polarisation that absorbs most. By 5 eV it has risen further, to 113. The sphere's plasmon needs ε₁ near −3.5 and a small ε₂.", "From 800 to 2500 nm the transitions between bands give a mean ε₂ of 29. Within that range their ε₂ is 57 at 0.5 eV, 31 at 0.75 eV, 24 at 1 eV, 24 at 1.25 eV and 18 at 1.5 eV.", "From 2.03 eV to 3.07 eV, ε₁ is negative for one polarisation and positive for another, and that is the widest of several such stretches. But to count as hyperbolic it has to be larger in size than ε₂ in both, and no such range is 0.05 eV wide. Within that stretch it comes nearest at 2.72 eV, where ε is −3.3 + 4.8i across c and 3.8 + 5.9i along c.", "The remaining notes are on the crystal's structure and ground state.", "Another structure of this formula, one from Alexandria in space group P2_1/m, lies 15 meV per atom below the crystal.", "The magnetic order is undecided, since a rougher run with opposed spins, which are slight within the atomic spheres, ended near or below parallel spins and wasn't followed up. DFT often gives a metal weak moments that the real one lacks, so this one's may not be real."]}, "run_times": {"this_property": ["r²SCAN+rVV10 single point with independent-particle optics (4 atoms, 1,350 k-points, 52 empty bands, k·p interpolation between the k-points, spin-polarised): 5.8 min on 16 vCPUs (AMD EPYC)."]}}